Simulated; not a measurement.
{"formula": "MgHfIrPt", "space_group": "I-4m2", "property": "Bader charges", "method": {"name": "r²SCAN, with Bader's analysis of the density", "program": "our DFT code", "known_error": "In our tests on over 100 crystals, our DFT code's and VASP's mean charges of an element differed by 0.01 e in the median, and by about 0.3 e at most, in perchlorates, where our DFT code's match a calculation with all the electrons."}, "notes": ["A Bader charge is not an oxidation state: in a salt it's usually smaller, and in an alloy it also counts how the atoms share the space.", "Our own script averages the atoms' charges, and gives any maximum of the density on a bond between two like atoms of a non-metal or metalloid to those atoms.", "Electrons between the atoms, as in an electride, count as an atom's unless the density has a maximum there.", "The values leave out spin–orbit coupling."], "structure": {"cell": {"a": 4.293, "c": 7.105}, "sites": [["Mg", "2a", 0, 0, 0], ["Hf", "2b", 0, 0, 0.5], ["Ir", "2c", 0, 0.5, 0.25], ["Pt", "2d", 0, 0.5, 0.75]], "relaxed_in": "r²SCAN", "starting_structure": "a calculated one from the Alexandria database"}, "values": {"mean_charges_e": {"Mg": 1.61, "Hf": 1.82, "Ir": -1.75, "Pt": -1.68}, "mean_basin_volumes_Å3": {"Mg": 5.1, "Hf": 12.3, "Ir": 24.3, "Pt": 23.8}}, "ground_state": {"method": "r²SCAN", "program": "our DFT code", "energy_above_hull_meV_per_atom": 23, "magnetic_order": "none"}, "run_times": {"this_property": ["Our DFT code, r²SCAN single point with Bader charges (4 atoms, 3,456 k-points): 36 s on 4 vCPUs (AMD EPYC)."]}}